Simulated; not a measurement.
{"formula": "AgMg2AlSe4", "space_group": "I-42m", "property": "point defect", "of": {"defect": "Mg on Al's site"}, "method": {"name": "HSE06 supercell at one k-point, with the atoms held where r²SCAN+rVV10 left them after a search in PBEsol, and corrected for its size", "program": "VASP 6.6.1, with our DFT code for the band gap and the permittivities, and pydefect 0.10.1 for the correction", "known_error": "This sort of defect wasn't checked systematically, but donors' levels deeper than 0.1 eV were 0.3 eV from measured ones on average, and anion vacancies' 0.5 eV; it binds localised holes less deeply than our study in r²SCAN, by up to 2 eV in the widest gaps."}, "notes": ["Charges from +3 to −1 were calculated, in a supercell of 48 atoms whose images lie 11.0 Å apart. There, at one mean-value k-point, away from Γ, VASP relaxed 15 defect structures with PBEsol, and then, with r²SCAN+rVV10, the best at each charge that the defect held. A relaxation stops, often at its first step in the second functional, once it is predicted to gain under 4 meV more in the first or 8 meV in the second, and that gain is counted. One that runs out of steps may have up to 50 meV left. The size correction (after Kumagai and Oba) uses a static permittivity of 7.2 to 7.4 by axis.", "Only the nearest neighbours are listed, so longer bonds may be left out.", "The remaining notes are on the crystal's structure and ground state.", "r²SCAN+rVV10 puts Cu's and Ag's filled d levels too high, so such a compound's gap is typically 0.6 to 1.1 eV too narrow, and can close."], "caution": "Some of these results are doubtful; see the notes after them.", "values": {"host_band_gap_eV": 2.91, "stable_charges": [0, -1], "further_charges_may_be_stable": true, "transition_levels": [{"charges": "0/-1", "above_valence_band_eV": null, "below_conduction_band_eV": null}]}, "structure": {"cell": {"a": 5.972, "c": 11.287}, "sites": [["Ag", "2a", 0, 0, 0], ["Mg", "4d", 0, 0.5, 0.25], ["Al", "2b", 0, 0, 0.5], ["Se", "8i", 0.2305, 0.2305, 0.3775]], "relaxed_in": "r²SCAN+rVV10", "starting_structure": "a calculated one from the Alexandria database"}, "ground_state": {"method": "r²SCAN+rVV10", "program": "our DFT code", "energy_above_hull_meV_per_atom": 10, "magnetic_order": "none"}, "notes_on_the_results": {"notes": ["VASP then ran HSE06 on two of the defect's structures and on the perfect cell, with the atoms held. Those are the states that were stable in r²SCAN or might become so, and the hybrid hasn't tested any other charge. The valence-band top is the perfect cell's highest level, moved by r²SCAN's step from its k-point to the true top, and the gap of 2.9 eV is HSE06's by our DFT code.", "As the Fermi level rises through the gap, the defect's charge goes from 0 to −1. (0/−1) isn't settled: at a charge of 0, the study in r²SCAN, with self-interaction taken out, traps its hole, and the hybrid binds it less than that study does, and by under 0.6 eV if at all, on a structure from that study. It isn't known whether the defect can turn positive.", "Counting from the valence-band top, the study from r²SCAN+rVV10's energies, in the same gap, has (0/−1) at 0.76 eV. That study's energy at a charge of 0 isn't plain r²SCAN's, whose self-interaction tends to spread a carrier. The trapped hole's energy is taken from its orbital, as calculated in the same structure without that carrier.", "At a charge of −1, it has 4 Se at 2.52 Å, where Al had 4 Se at 2.39 Å.", "With self-interaction taken out, the study in r²SCAN traps a hole 0.76 eV from the valence-band top, at a charge of 0. Methods can differ by half an eV or more on such a carrier, even on one structure.", "These further numbers aren't settled. A state at a charge of 0 isn't counted, since a carrier is bound less than in r²SCAN with its self-interaction taken out. If it is counted, then by HSE06's own states, at 0 and −1, (0/−1) lies 0.44 eV above the valence-band top.", "No starting structure put a second hole into the first one's distortion, so a state with two may lie lower than any here, which would deepen its level or add one.", "HSE06 often makes so wide a gap too narrow, by a few tenths of an eV or, in the widest, by over 2 eV, so levels may lie further from one edge or both than is given, and one just inside the true gap may be missed."]}, "run_times": {"this_property": ["Our DFT code, r²SCAN single point, 2 runs (8 atoms): 6 s (75 k-points) and 15 s (200 k-points) on 4 vCPUs (Intel Xeon).", "Our DFT code, r²SCAN single point with band energies, 3 runs (8 atoms): from 6 s (75 k-points, bands at 10 k-points) to 13 s (75 k-points, bands at 50 k-points) on 4 vCPUs (Intel Xeon), summing to 28 s.", "Our DFT code, HSE06 single point with band energies (8 atoms, 75 k-points, bands at 1 k-point): 47 s on 16 vCPUs (AMD EPYC).", "Our DFT code, r²SCAN DFPT Γ-point phonons, permittivity and Born charges with their ground state (8 atoms, 75 k-points, further k-points of its own for the field's response): 67 s on 4 vCPUs (Intel Xeon 6975P-C).", "pydefect, finite-size charge corrections, 22 runs: 2 to 4 s each on 4 vCPUs, summing to 61 s.", "Its runs, timed or not, include those on the perfect crystal, and the semilocal search for the defect's structures."]}}